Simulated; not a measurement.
{"formula": "K3Pm2TbTe6", "space_group": "C2/m", "property": "effective masses", "method": {"name": "r²SCAN+rVV10 without spin–orbit coupling or phonons, as the bare bands' conductivity masses, averaged over each edge's carriers at 300 K", "program": "Our DFT code and BoltzTraP2 26.3.1", "known_error": "We have no test with 4f electrons in the core, and in our tests against HSE06 with spin–orbit coupling, r²SCAN's mean masses were 8% off for the electrons of 12 semiconductors and 13% off for the holes of nine, which were mostly too light."}, "notes": ["A carrier's mass is the harmonic mean over directions.", "The distance to the next band is the least at one k-point, among the states within 0.1 eV of the edge.", "Spin–orbit coupling on its heavy atoms can change the masses markedly.", "Real 4f levels, which are left out, can lie within the gap, and then take the place of a band edge.", "Coordinates of k are in the reciprocal axes of the conventional cell.", "The remaining notes are on the crystal's structure and ground state.", "Pm and Tb are calculated as trivalent, with their 4f electrons held in the core, so those moments and levels are left out. Their PAW files are pslibrary's, regenerated with an added f projector that was set by agreement with VASP.", "The gap in r²SCAN+rVV10 is typically 20 to 30% too narrow, by our tests.", "With spin–orbit coupling a gap in r²SCAN+rVV10 is usually too narrow, so it needn't be nearer the real one than the gap without.", "The ground state's values with spin–orbit coupling are our DFT code's without it, plus the changes that VASP finds in r²SCAN, since our DFT code can't add it with our PAW files that hold 4f electrons in the core."], "caution": "The crystal's structure or ground state is in some doubt; see the notes after the results.", "structure": {"cell": {"a": 7.84, "b": 13.58, "c": 8.518, "beta": 107.87}, "sites": [["K", "2a", 0, 0, 0], ["K", "4g", 0, 0.3316, 0], ["Pm", "4h", 0, 0.1664, 0.5], ["Tb", "2d", 0, 0.5, 0.5], ["Te", "4i", 0.2438, 0, 0.7159], ["Te", "8j", 0.2358, 0.3358, 0.7152]], "relaxed_in": "r²SCAN+rVV10", "starting_structure": "a calculated one from the Alexandria database"}, "values": {"electron_mass_mₑ": 0.48, "electron_masses_by_direction_mₑ": {"along b": 0.41, "along a": 0.41, "normal to the ab plane": 0.72}, "electron_density_of_states_mass_mₑ": 1.3, "effective_density_of_conduction_states_at_300_K_per_cm3": 3.8e+19, "conduction_bottom_at": "zone-boundary point k = (0, 1, 0)", "distance_to_the_next_conduction_band_eV": 0.23, "hole_mass_mₑ": 0.53, "hole_masses_by_direction_mₑ": {"along b": 0.39, "along a": 0.39, "normal to the ab plane": 2.1}, "hole_density_of_states_mass_mₑ": 1.0, "effective_density_of_valence_states_at_300_K_per_cm3": 2.5e+19, "valence_top_at": "Γ", "distance_to_the_next_valence_band_eV": 0.0}, "ground_state": {"method": "r²SCAN+rVV10", "program": "our DFT code", "energy_above_hull_meV_per_atom": 1, "magnetic_order_without_4f_moments": "none"}, "notes_on_the_results": {"notes": ["Two bands meet at the valence top, to within 5 meV.", "The remaining notes are on the crystal's structure and ground state.", "The ground state's band edges weren't searched for again with spin–orbit coupling, so its gap with that may be too wide."]}, "run_times": {"this_property": ["Our DFT code, r²SCAN+rVV10 single point with band energies, 6 runs (12 atoms, 3×3×3 k-mesh): from 9 s (bands at 46 k-points) to 42 s (bands at 320 k-points) on 16 vCPUs (Intel Xeon), summing to 2.4 min.", "BoltzTraP2, band interpolation and Boltzmann transport (12 atoms, 6 bands, 734 irreducible k-points): 26 s on 4 vCPUs (Intel Xeon).", "Together these used 41 vCPU-minutes."]}}